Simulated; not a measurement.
{"formula": "SiSe2", "space_group": "I-42d", "property": "point defect", "of": {"defect": "Si vacancy"}, "method": {"name": "HSE06 supercell at one k-point, with the atoms held where r²SCAN+rVV10 left them after a search in PBEsol, and corrected for its size", "program": "VASP 6.6.1, with our DFT code for the band gap and the permittivities, and pydefect 0.10.1 for the correction", "known_error": "This sort of defect wasn't checked systematically, but donors' levels deeper than 0.1 eV were 0.3 eV from measured ones on average, and anion vacancies' 0.5 eV; it binds localised holes less deeply than our study in r²SCAN, by up to 2 eV in the widest gaps."}, "notes": ["Charges from +2 to −4 were calculated, in a supercell of 48 atoms whose images lie 11.6 Å apart. There, at one mean-value k-point, away from Γ, VASP relaxed 41 defect structures with PBEsol, and then, with r²SCAN+rVV10, the best at each charge that the defect held. A relaxation stops, often at its first step in the second functional, once it is predicted to gain under 4 meV more in the first or 8 meV in the second, and that gain is counted. One that runs out of steps may have up to 50 meV left. The size correction (after Kumagai and Oba) uses a static permittivity of 7.8 to 8.6 by axis.", "VASP then ran HSE06 on six of the defect's structures and on the perfect cell, with the atoms held. Those are the states that were stable in r²SCAN or might become so, and the hybrid hasn't tested any other charge. The valence-band top is the perfect cell's highest level, moved by r²SCAN's step from its k-point to the true top, and the gap of 3.3 eV is HSE06's by our DFT code.", "The remaining notes are on the crystal's structure and ground state.", "The gap in r²SCAN+rVV10 is typically 20 to 30% too narrow, by our tests."], "caution": "Some of these results are doubtful; see the notes after them.", "values": {"host_band_gap_eV": 3.27, "stable_charges": [0, -2, -4], "further_charges_may_be_stable": true, "transition_levels": [{"charges": "0/-2", "above_valence_band_eV": 2.07, "below_conduction_band_eV": 1.21}, {"charges": "-2/-4", "above_valence_band_eV": 3.08, "below_conduction_band_eV": 0.2}]}, "structure": {"cell": {"a": 5.784, "c": 9.17}, "sites": [["Si", "4a", 0, 0, 0], ["Se", "8d", 0.2334, 0.25, 0.125]], "relaxed_in": "r²SCAN+rVV10", "starting_structure": "a calculated one from the Alexandria database"}, "ground_state": {"method": "r²SCAN+rVV10", "program": "our DFT code", "energy_above_hull_meV_per_atom": 0, "magnetic_order": "none"}, "notes_on_the_results": {"notes": ["As the Fermi level rises through the gap, the defect's charge goes from 0 to −2, then −4. (0/−2) lies 2.07 eV above the valence-band top and 1.21 eV below the conduction-band bottom. It takes more than one electron at once, but there the charge −1 lies 0.00 eV higher, so near that a negative U isn't shown. (−2/−4) lies 3.08 eV above the valence-band top and 0.20 eV below the conduction-band bottom. It takes more than one electron at once, but there the charge −3 lies 0.03 eV higher, so near that a negative U isn't shown. No positive state was found to be stable in the gap.", "Counting from the valence-band top, the study from r²SCAN+rVV10's energies, in the same gap, has (0/−1) at 1.83 eV; (−1/−2) at 1.97 eV; (−2/−3) unsettled at 2.65 eV; (−3/−4) at 3.11 eV. That study's energy at a charge of −3 isn't plain r²SCAN's, whose self-interaction tends to spread a carrier. The trapped hole's energy is taken from its orbital, as calculated in the same structure without that carrier.", "At a charge of −4, its 4 nearest Se (at first 2.29 Å away) move by under 0.05 Å on average. At a charge of −2, its 4 nearest Se (at first 2.29 Å away) move by up to 0.2 Å outwards and 0.7 Å inwards, and two Se have formed a bond of 2.41 Å. At a charge of 0, its 4 nearest Se (at first 2.29 Å away) move about 0.35 Å inwards, and 4 atoms have between them formed 2 Se–Se bonds of 2.43 Å.", "With self-interaction taken out, the study in r²SCAN traps a hole 3.11 eV from the valence-band top, at a charge of −3. Methods can differ by half an eV or more on such a carrier, even on one structure.", "At a charge of −2 or above, the vacancy's holes can bond the anions around it in many ways. So further starting structures brought those anions together, or moved one towards the empty site. The most promising new structures, if any, were also relaxed in r²SCAN+rVV10, and count where it finds them clearly lower. A still lower one isn't ruled out. At a charge of +1, r²SCAN+rVV10's own state would be stable. It is left out, since this method can't put a further hole's energy on the same footing as the trapped first one's, so the defect may well turn positive. That near the conduction-band bottom, and at so high a charge, (−2/−4) may not lie in the gap at all, given the error of the correction for the cell's size.", "HSE06 often makes so wide a gap too narrow, by a few tenths of an eV or, in the widest, by over 2 eV, so levels may lie further from one edge or both than is given, and one just inside the true gap may be missed.", "Another form of this crystal is 4 meV per atom lower, so this one may be unstable to a distortion that this supercell can't hold."]}, "run_times": {"this_property": ["Our DFT code, r²SCAN single point, 2 runs (6 atoms): 6 s (75 k-points) and 8 s (245 k-points) on 4 vCPUs (AMD EPYC).", "Our DFT code, r²SCAN single point with band energies, 3 runs (6 atoms, 75 k-points): from 7 s (bands at 17 k-points) to 12 s (bands at 60 k-points) on 4 vCPUs (AMD EPYC), summing to 27 s.", "Our DFT code, HSE06 single point with band energies (6 atoms, 75 k-points, bands at 4 k-points): 46 s on 16 vCPUs (Intel Xeon).", "Our DFT code, r²SCAN single point with band energies (6 atoms, 5×5×5 k-mesh, bands at 4 k-points): 12 s on 4 vCPUs (Intel Xeon).", "Our DFT code, r²SCAN DFPT Γ-point phonons, permittivity and Born charges with their ground state (6 atoms, 5×5×5 k-mesh, further k-points of its own for the field's response): 9 s on 16 vCPUs (AMD EPYC).", "pydefect, finite-size charge corrections, 54 runs: 2 to 4 s each on 4 vCPUs, summing to 2.2 min.", "Its runs, timed or not, include those on the perfect crystal, and the semilocal search for the defect's structures."]}}